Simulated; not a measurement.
{"material": "amorphous Al₃₈Hf₃₆La₂₆ oxide", "nominal_atomic_percent": {"Al": 14.18, "Hf": 13.43, "La": 9.7, "O": 62.69}, "how_its_cells_were_made": "The learned potential PET-MAD-S 1.6 cooled 6 melts of about 100 atoms (starting temperature 4300 to 4500 K) at 94 to 99 K/ps, with its pressure corrected to DFT's, to 45% of their starting temperature, and then to 300 K in a few ps. VASP, in r²SCAN+rVV10 without spin, then relaxed each glass's atoms and volume at 0 K. Springs kept the hot anions from pairing. So fast a quench leaves more disorder than a real glass has, and the composition may really crystallise or unmix.", "cells": 6, "density": {"method": "The volume that VASP's r²SCAN+rVV10 gave after the learned potential's quench.", "known_error": "It was 4% from the measured density (root mean square) in 45 oxide glasses and dense films.", "g_per_cm3": 6.45}, "thermal_conductivity": {"method": "Calculated by the harmonic theory of Allen and Feldman, in r²SCAN+rVV10 without spin, by our plane-wave PAW DFT code. That relaxed each cell's atoms again at its volume, to 0.003 eV/Å, and found its force constants by perturbation theory, at 500 eV and Γ. They were interpolated to 4×4×4 wavevectors, with the long-ranged forces of the Born charges. A mode's diffusivity sums its couplings to the others by the heat flux, and we gave that sum's delta function a Gaussian's standard deviation of 1.1 to 1.2 meV, which is four spacings of the lower half of the modes. The modes have Bose–Einstein statistics, and the structure is frozen at every temperature. Anharmonicity, the long free paths of sound waves, any electrons' heat and a film's interfaces are left out.", "known_error": "It usually reads low, and it failed its check on films. For about 55 bulk oxide glasses at room temperature, it gave a median 0.8 of the measured value, and 0.65 to 1.1 for eight in ten. About a quarter of those were measured as diffusivities, which we multiplied by our own heat capacities. For 19 oxide and nitride films the median was 0.8 too, but that range was 0.5 to 1.6, and it predicted the changes between one laboratory's films no better than assuming none. In–Zn and In–Ga–Zn oxides read 0.45 to 0.75, and no oxide of Hf or Zr could be checked. Other temperatures are nearly unchecked, and the cold values can be much lower still, as Si₃N₄'s was at 100 K.", "numerical_tests": "In tests on three to fourteen oxide cells each, other k-points, a higher cutoff or HSE06 moved the value at 300 K by under 2%. Twice the atoms moved Al₂O₃'s by 2%, and SiO₂'s by −1 ± 8%. VASP's force constants, with our own sum, agreed within 3% in two cells.", "at_300_k_w_per_m_k": 0.759, "its_standard_error_over_the_cells": 0.02, "by_cell_at_300_k_w_per_m_k": {"1": 0.741, "2": 0.692, "3": 0.871, "4": 0.769, "5": 0.754, "6": 0.725}, "thermal_diffusivity_at_300_k_mm2_per_s": 0.327, "by_temperature_w_per_m_k": {"100 K": 0.363, "150 K": 0.509, "200 K": 0.619, "250 K": 0.7, "300 K": 0.759, "400 K": 0.832, "500 K": 0.874, "600 K": 0.899}}, "minimum_thermal_conductivity": {"method": "Cahill and Pohl's formula, for comparison, with the speeds of sound from Voigt's averages of VASP's r²SCAN+rVV10 elastic constants. For those a learned potential proposed how the ions follow a strain.", "known_error": "For about 75 oxides and nitrides, the value at 300 K was a median 1.0 times the measured one, and 0.7 to 1.6 for eight in ten. Such cells' Young's moduli average about a fifth under the measured ones, so the speeds are probably a tenth low.", "longitudinal_and_transverse_speeds_km_per_s": [5.05, 2.63], "at_300_k_w_per_m_k": 0.92, "at_high_temperature_w_per_m_k": 1.0}, "thermodynamics": {"method": "Our harmonic sums over the same r²SCAN+rVV10 modes of our DFT code, at constant volume.", "known_error": "They weren't checked against measurements. They leave out anharmonicity, expansion, the glass transition and the configurational entropy.", "heat_capacity_j_per_g_k": {"100 K": 0.148, "150 K": 0.222, "200 K": 0.281, "250 K": 0.326, "300 K": 0.359, "400 K": 0.403, "500 K": 0.428, "600 K": 0.444}, "vibrational_entropy_at_300_k_j_per_k_and_mole_of_atoms": 19.6, "zero_point_energy_mev_per_atom": 71.2}, "vibrations": {"method": "Our sums over the same harmonic r²SCAN+rVV10 modes and Allen–Feldman diffusivities of our DFT code, with the cells pooled. A participation ratio is 1 where all atoms share a mode's energy equally.", "known_error": "They weren't checked against measurements. In four cells of various glasses, VASP's wavenumbers agreed within about 5 cm⁻¹ (root mean square). So small a cell describes the lowest band poorly, and overstates a localised mode's participation ratio.", "columns": ["per cent of the modes", "their mean diffusivity in mm²/s", "per cent of the conductivity at 300 K", "their mean participation ratio at Γ", "per cent of the infrared intensity at Γ, by the Born charges of every cell"], "by_wavenumber_per_cm": {"0 to 100": [10.0, 0.511, 20.9, 0.19, 1.4], "100 to 200": [17.4, 0.335, 23.1, 0.29, 6.6], "200 to 300": [14.8, 0.288, 15.6, 0.39, 15.4], "300 to 400": [14.5, 0.321, 15.2, 0.38, 18.7], "400 to 500": [12.6, 0.306, 11.0, 0.35, 17.5], "500 to 600": [10.7, 0.276, 7.1, 0.3, 14.6], "600 to 700": [8.0, 0.249, 3.9, 0.26, 10.2], "700 to 800": [6.9, 0.203, 2.2, 0.19, 8.4], "800 to 900": [3.9, 0.149, 0.7, 0.11, 5.1], "900 to 1000": [1.1, 0.077, 0.1, 0.05, 1.8], "1000 to 1100": [0.1, 0.051, 0.0, 0.02, 0.3]}}, "dielectric_response": {"method": "Perturbation theory in r²SCAN+rVV10 by our DFT code, on a shifted 2×2×2 mesh, with the ions' part from the harmonic modes at Γ. One soft mode can dominate that part in a cell, so these are medians over every cell.", "known_error": "These weren't themselves checked against measurements. In 356 oxide cells both constants were a median 2% above those of a method in VASP, whose static constant erred by about 25% against measured oxides. That one was 1.6 to 1.8 times too high for five of nine films with much La or Zr, and only 0.4 to 0.6 of the four highest measured constants, those of Nb₂O₅, SrTa₂O₆, LaLuO₃ and a bismuth borate.", "electronic_dielectric_constant": 3.7, "static_dielectric_constant": 17.2, "mean_born_charges_e": {"Al": 2.81, "Hf": 4.68, "La": 4.11, "O": -2.28}}, "run_times": ["r²SCAN+rVV10 relaxation, perturbation theory with a field and Allen–Feldman sums in our DFT code, 6 runs (99 to 102 atoms): 581 to 731 s each on 16 vCPUs (AMD EPYC)."]}